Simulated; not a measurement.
{"formula": "CaThP2", "space_group": "R-3m", "property": "refractive index and optical absorption", "method": {"name": "r²SCAN+rVV10 by independent particles, moved to HSE06's gap, without excitons, local fields, phonons or spin–orbit coupling", "program": "dft", "known_error": "In our tests on 54 crystals with direct gaps over 1.2 eV, it missed the refractive index measured below the gap by 3% on average, while Abbe numbers were about a quarter too high, and absorption near the edge was often only half the measured."}, "notes": ["Coordinates of k are in the reciprocal axes of the conventional cell."], "caution": "Some of these results are doubtful; see the notes after them.", "values": {"refractive_index_at_long_wavelengths": 3.34, "electronic_permittivity": 11.2, "refractive_index_at_589_nm": 3.46, "refractive_index_at_589_nm_by_polarisation": {"across c": 3.58, "along c": 3.21}, "birefringence_at_long_wavelengths": 0.203, "birefringence_at_589_nm": 0.365, "abbe_number": null, "onset_of_direct_absorption_at_1_per_μm_eV": 1.29, "onset_above_band_gap_eV": 0.46, "onset_of_direct_absorption_at_10_per_μm_eV": 1.47, "direct_absorption_at_589_nm_per_μm": 24, "efficiency_of_an_ideal_solar_cell_0.5_μm_thick_by_direct_absorption_percent": 17.8}, "structure": {"cell": {"a": 4.186, "c": 20.13}, "sites": [["Ca", "3a", 0, 0, 0], ["Th", "3b", 0, 0, 0.5], ["P", "6c", 0, 0, 0.2465]], "relaxed_in": "r²SCAN+rVV10", "starting_structure": "a calculated one from the Alexandria database"}, "ground_state": {"method": "r²SCAN+rVV10", "program": "dft", "energy_above_hull_meV_per_atom": 0, "magnetic_order": "none"}, "notes_on_the_results": {"notes": ["Every transition is moved up by 0.30 eV, which makes the least direct gap 1.29 eV, as in HSE06. The band gap in HSE06 is 0.83 eV, and without phonons nothing is absorbed between the two.", "The transition across r²SCAN+rVV10's least direct gap, at the zone-boundary point k = (0, 0.5, 1), is allowed: its Kane energy 2|p|²/m is 1.60 eV, as a mean over polarisations (2.4 across c and 0.00 along c). Another strong transition lies only 0.10 eV higher, and isn't counted.", "Some polarisation reaches 1 per μm at 1.29 eV, and at 1.37 eV all of them do, a spread of 0.09 eV. By axis, it is first reached at 1.29 eV across c and 1.37 eV along c.", "Up to 8 eV, the mean ε₂, smoothed by 0.1 eV, has peaks of 9.4 at 2.8 eV, 12 at 4.1 eV and 9.9 at 6.6 eV.", "Light of 589 nm lies above the direct gap, so the index there is the real part of a complex one, which we haven't tested and which can change fast with the wavelength. The mean index doesn't rise from 656 nm to 486, where it is 3.61 and 3.41, so it has no Abbe number.", "Sunlight (AM1.5G) offers 52.7 mA/cm² above the band gap of 0.83 eV, of which a film 500 nm thick on a mirror, with no reflection at its front, absorbs 35.9 by direct transitions. With only the radiative loss of a perfect absorber with that gap, a film's efficiency would be 17.8%. With so indirect a gap a real film also absorbs with a phonon's help, as silicon does, and could be far more efficient.", "Spin–orbit coupling, which is left out, narrows the least direct gap by 0.11 eV, and may move the onsets by as much.", "The onsets share the error of HSE06's gap. In our tests on 27 semiconductors to which it gave under 1 eV, HSE06 missed the measured gap by 0.2 eV on average.", "The remaining notes are on the crystal's structure and ground state.", "At its size, the gap in r²SCAN+rVV10 is typically 20 to 40% too narrow, by our tests, and can be under half the real one."]}, "run_times": {"this_property": ["HSE06 single point with band energies (4 atoms, 196 k-points, bands at 4 k-points): 16 s on 16 vCPUs (Intel Xeon).", "r²SCAN+rVV10 single point with independent-particle optics (4 atoms, 338 k-points, 169-point k-mesh for the optics, 53 bands, k·p interpolation between the k-points): 34 s on 4 vCPUs (Intel Xeon).", "r²SCAN+rVV10 single point with independent-particle optics (4 atoms, 338 k-points, 1 k-point for the optics, 24 empty bands): 12 s on 4 vCPUs (Intel Xeon).", "Together these used 7.3 vCPU-minutes."]}}